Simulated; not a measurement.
{"formula": "Y4ZnSe3", "space_group": "I4/mmm", "property": "Bader charges", "method": {"name": "r²SCAN, with Bader's analysis of the density", "program": "our DFT code", "known_error": "In our tests on over 100 crystals, our DFT code's and VASP's mean charges of an element differed by 0.01 e in the median, and by about 0.3 e at most, in perchlorates, where our DFT code's match a calculation with all the electrons."}, "notes": ["Sites are numbered by element in the order of the structure's list, and are given only where an element's atoms differ by 0.05 e or more.", "A Bader charge is not an oxidation state: in a salt it's usually smaller, and in an alloy it also counts how the atoms share the space.", "Our own script averages the atoms' charges, and gives any maximum of the density on a bond between two like atoms of a non-metal or metalloid to those atoms.", "Electrons between the atoms, as in an electride, count as an atom's unless the density has a maximum there."], "values": {"mean_charges_e": {"Y": 1.67, "Zn": -1.9, "Se": -1.59}, "charges_of_unlike_sites_e": {"Y1": 1.63, "Y2": 1.71}, "mean_basin_volumes_Å3": {"Y": 16.6, "Zn": 32.8, "Se": 31.7}}, "structure": {"cell": {"a": 5.793, "c": 11.573}, "sites": [["Y", "4c", 0, 0.5, 0], ["Y", "4e", 0, 0, 0.2472], ["Zn", "2a", 0, 0, 0], ["Se", "2b", 0, 0, 0.5], ["Se", "4d", 0, 0.5, 0.25]], "relaxed_in": "r²SCAN", "starting_structure": "a calculated one from the Alexandria database"}, "ground_state": {"method": "r²SCAN", "program": "our DFT code", "energy_above_hull_meV_per_atom": 13, "magnetic_order": "none"}, "run_times": {"this_property": ["Our DFT code, r²SCAN single point with Bader charges (8 atoms, 432 k-points): 19 s on 4 vCPUs (AMD EPYC)."]}}